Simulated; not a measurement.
{"property": "binding of a point defect to a dislocation", "host": "Si", "host_structure": "diamond-cubic", "dislocation": "Frank partial of vacancy type", "burgers_vector": "1/3⟨111⟩, 3.14 Å long", "line": "⟨110⟩", "fault_plane": "{111}", "form": "5/7 ring, with every atom fourfold (rings as seen along the line), which in r²SCAN lies 0.07 eV/Å above the lowest form found", "defect": "O in place of Si", "series": ["Substitutes for Si, and its vacancy, at the Frank partial of vacancy type in Si, by defect", "O in place of Si at the dislocations of Si, by dislocation", "Substitutional O at the Frank partial of vacancy type in diamond-cubic elements, by host"], "definition": "The defect's energy in the perfect crystal less that at its best place found at the core, each over the same cell without it, so that a positive value means attraction. The defect is defined by the atoms added and removed, and may take any shape. The main value has the Fermi level at the middle of each method's own gap, and on each side the charge that HSE06 makes stable there, among those found. The cores' own bands keep their filling.", "cell": "A periodic cell of 616 atoms, 15.4 Å long along the line, has two straight dislocations of opposite sign, joined by a ribbon of intrinsic stacking fault. Each lies 16 Å from the nearest other, and the cell was strained to cancel its mean stress, except along the line. One dislocation takes the defect.", "method": "Plane-wave PAW DFT in our DFT code, at 0 K, with no vibrations or spin–orbit coupling. Every run has a cutoff of 330 eV (the middle of its fade, and below the program's default for many elements) and Gaussian smearing of 0.01 eV. r²SCAN relaxed the structures, at its own lattice. The values in HSE06 and a dielectric-dependent r²SCAN hybrid (8.5% exact exchange, which is 1/ε∞ in r²SCAN) are single points on those. Each supercell's energy follows our DFT code's search for lower electronic states, magnetic ones included. The reference is a perfect supercell of 576 atoms with the same length along the line. Forces are under 0.02 eV/Å, at the k-point (¼, ¼, ¼). Charged cells have Kumagai and Oba's correction, with r²SCAN's static permittivity (a mean of 11.7), and the two cells are aligned by the potential at the atoms farthest from the cores. A charge counts only where our own test finds its carriers bound to the defect, and not spread through the cell or along a core. A carrier that only a hybrid's own relaxation would trap is missed.", "search": "At the core the learned potential PET-MAD made 65 relaxations, from unlike sites and from random leaps. At each charge of the main search another learned potential relaxed 45 starts. DFT relaxed 26 structures: the lowest of those and some sites picked for their strain or bonding, and at other charges its own lowest. The perfect crystal was searched likewise, with 16 in DFT.", "known_errors": "This kind of calculation missed its small check against measurements. In Si, r²SCAN binds neutral O 44% and neutral B 90% more strongly than measured, and neutral Au 53% more weakly, though measurements average over sites. A weaker check of sites, mostly against images of nitride alloys, passed with 9 of 10: in eight cases in GaN, AlN and diamond (four from one experiment) r²SCAN puts the solute on the observed side of the core, as its size alone would, and in GaN it picks the dislocation that gathers more Al, but not the one that gathers more Mg. Binding energies in other hosts, and the charge levels, are unchecked. In 15 repeats, a cell with 1.8 times the atoms changed r²SCAN's binding by 0.025 eV (3%) on average, and by up to 0.08 eV (20%) for a charged dopant in GaAs. In 5, a longer line changed it by 0.016 eV (1%) on average. In 29 random cases, two searches from different seeds, one twice as wide and neither with exchanges of atoms, gave main values within 0.05 eV in 25. For a vacancy and an interstitial in SiC they differed by 0.6 and 0.7 eV (19 and 66%). In 6 cases the energy at some charge differed by over 0.1 eV, so the other charges and the levels are less sure. On 67 bindings in 14 semiconductors, r²SCAN in VASP differed by 0.024 eV (2%) on average, and at most by 0.18 eV (43%), for Cu in InP. That leaves out five in which VASP ended in another spin state, and those in which it gave no value. In 58 tests of r²SCAN, PBEsol and RPBE on small cells, these settings gave forces within 0.5% of those at 600 eV with the default cores.", "doubts": ["Some of these results are doubtful; see the notes after them."], "charge": {"at_the_core": 0, "in_the_perfect_crystal": 0}, "binding_energy_eV": {"r²SCAN": 2.26, "HSE06": 2.18, "dielectric-dependent r²SCAN hybrid": 2.24}, "agreement": "All find attraction. They span 0.08 eV, or 4% of their mean size.", "by_charge": {"+2": {"r²SCAN at the core": "2 Si at 1.67 Å, 0.0 μB", "r²SCAN in the perfect crystal": "leaves holes in a band"}, "+1": {"r²SCAN at the core": "2 Si at 1.67 Å, 1.0 μB", "r²SCAN in the perfect crystal": "2 Si at 1.70 Å, 1.0 μB, and metastable, as freeing carriers to a band gains 0.12 eV"}, "0": {"r²SCAN at the core": "2 Si at 1.66–1.67 Å, 0.0 μB", "r²SCAN in the perfect crystal": "2 Si at 1.69 Å, 0.0 μB", "binding_eV": {"r²SCAN": 2.26, "HSE06": 2.18}}, "−1": {"r²SCAN at the core": "2 Si at 1.66–1.71 Å, 1.0 μB", "r²SCAN in the perfect crystal": "2 Si at 1.67 Å, 1.0 μB", "binding_eV": {"r²SCAN": 2.33, "HSE06": 2.41}}, "−2": {"r²SCAN at the core": "2 Si at 1.64–1.70 Å, 0.0 μB, but not stable while the clean core is neutral, so the core itself may hold these carriers", "r²SCAN in the perfect crystal": "not calculated"}}, "charge_levels": {"about": "Transitions between the charges that count, in eV above the perfect crystal's valence edge, so with no shallow, hydrogen-like ones. HSE06 has only the charges that r²SCAN makes stable, or nearly so, in or near its gap, at the core or in the crystal. The core's are given only within the window in which the clean core stays neutral, as judged by the clean array's bands and by opening a bond to trap two carriers.", "r²SCAN": {"crystal's_gap": 0.77, "in_the_perfect_crystal": {"0/−1": 0.64}, "window": [0.15, 0.54], "at_the_core": {"+1/0": 0.29}, "binding_eV_with_the_Fermi_level_at_the_window's_ends": [2.39, 2.26]}, "HSE06": {"crystal's_gap": 1.15, "in_the_perfect_crystal": {"+1/0": 0.06, "0/−1": 0.91}, "window": [0.17, 0.92], "at_the_core": {"+2/+1": 0.24, "+1/0": 0.57, "0/−1": 0.68}, "binding_eV_with_the_Fermi_level_at_the_window's_ends": [2.65, 2.41]}}, "by_place": {"about": "r²SCAN's binding at each unlike place that it relaxed, with the charge 0 there and in the perfect crystal.", "columns": ["x from the core's middle (Å)", "y", "the clean site's volume (% over the crystal's)", "nearest atoms", "binding (eV)"], "rows": [[-1.4, 1.7, -5.0, "2 Si at 1.66–1.67 Å", 2.26], [-0.9, -0.3, -3.4, "2 Si at 1.71 Å", 2.22], [-1.3, 1.4, -5.0, "3 Si at 1.79–1.88 Å", 2.12], [-2.6, 1.3, -10.0, "2 Si at 1.66–1.67 Å", 2.05], [1.4, -0.4, 5.8, "2 Si at 1.66–1.67 Å", 1.98], [1.0, -1.9, 5.8, "2 Si at 1.66–1.71 Å", 1.9], [0.2, 0.0, -3.4, "2 Si at 1.66 Å", 1.86], [2.5, 0.2, 5.8, "2 Si at 1.65 Å", 1.78], [3.1, 3.3, 9.8, "2 Si at 1.69 Å", 0.68], [-6.9, 11.3, 0.2, "2 Si at 1.68–1.69 Å", 0.1, "between the dislocations"]]}, "structures_in_r²SCAN": {"about": "Of the main states. Atoms are given in Å from the guest, with z along the line, and at the core y normal to {111}. The crystal's nearest neighbours are 2.36 Å apart. A Löwdin charge depends on its basis, and suits only a comparison of the two places.", "clean_core": {"period_ang": 3.85, "in_7.70_ang_of_line": {"rings_of_3_4_5_or_7_atoms": {"5": 4, "7": 6}, "atoms_without_their_four_usual_neighbours": {}}, "shortest_and_longest_bonds_ang": {"Si–Si": [2.26, 2.56]}, "least_and_greatest_bond_angle_deg": [85, 134]}, "at_the_core": {"ang_from_the_core's_middle": 2.2, "side": "the extra half-plane's (compressed)", "clean_site's_Voronoi_volume_percent_over_the_crystal's": -5.0, "clean_site's_neighbours": {"Si": 4}, "electron's_potential_energy_at_the_clean_site_over_the_far_atoms'_eV": 0.25, "nearest_atoms": "2 Si at 1.66–1.67 Å", "ang_off_its_site": 0.92, "host_atoms_that_moved_over_0.3_bonds": 1, "Lowdin_charge_e": -0.77, "moment_added_to_the_cell_muB": 0.0, "atoms": ["O 0.00 0.00 0.00", "Si 0.53 1.58 0.03", "Si -1.52 -0.69 0.06", "Si -0.40 2.64 -1.87", "Si -0.37 2.57 1.99", "Si -2.74 -0.08 -1.82", "Si -2.64 -0.09 1.99", "Si -1.49 -2.98 0.05", "Si 1.35 -2.21 -2.14", "Si 1.38 -2.17 2.22", "Si 2.89 1.81 -0.06", "Si 0.47 -0.56 -3.62", "Si 2.73 -2.53 -0.09", "Si -2.68 2.20 -1.87", "Si -2.67 2.19 2.02", "Si 0.65 -0.70 3.98", "Si -0.49 -3.63 -1.95", "Si -0.45 -3.62 2.03", "Si 0.68 1.73 -3.77", "Si -1.79 -0.86 -3.75"]}, "in_the_perfect_crystal": {"nearest_atoms": "2 Si at 1.69 Å", "ang_off_its_site": 1.08, "host_atoms_that_moved_over_0.3_bonds": 0, "Lowdin_charge_e": -0.78, "moment_added_to_the_cell_muB": 0.0, "relaxation_volume_from_the_cell's_pressure_ang3": -14.3, "atoms": ["O 0.00 0.00 0.00", "Si -1.59 -0.26 0.50", "Si 1.23 -0.26 -1.13", "Si 1.50 0.16 2.60", "Si 0.58 2.78 1.02", "Si 0.40 0.60 -3.14", "Si -1.79 -2.58 0.71", "Si 1.52 -2.58 -1.20", "Si -2.92 0.60 -1.24", "Si -0.69 -3.38 -1.20", "Si -1.82 -0.18 -3.17", "Si -2.68 0.61 2.53", "Si 3.54 0.61 -1.04", "Si -0.58 3.59 -0.99", "Si 1.50 -2.30 2.59"]}}, "notes_on_the_results": {"doubts": ["Atoms over two bonds from the defect moved by up to 0.6 Å, so the core has shifted or been rebuilt, and the value holds for one defect in each 15 Å of line.", "Our DFT code warned of gap_may_close in HSE06 and the dielectric-dependent r²SCAN hybrid."]}, "run_times": ["r²SCAN relaxation of the host alone in the dipole's cell, with a search for lower electronic states, in our DFT code (616 atoms): 462 s on 32 vCPUs (AMD EPYC).", "a search of a defect's sites and shapes, with the learned potential PET-MAD, 2 runs (576 to 616 atoms): 204 to 610 s each on 16 vCPUs (AMD EPYC, Intel Xeon).", "r²SCAN relaxation of the defect in the dipole's cell, with a search for lower electronic states, in our DFT code, 26 runs (616 atoms): 32 to 163 s each on one H100.", "relaxations with a learned potential, and not DFT, 10 runs (576 to 616 atoms): 4 to 11 s each on one shared H100.", "r²SCAN relaxation of the host after the guest has left, in the dipole's cell, with a search for lower electronic states, in our DFT code, 7 runs (616 atoms): 32 to 39 s each on one H100.", "HSE06 single point of the defect in the dipole's cell, with a search for lower electronic states, in our DFT code, 5 runs (616 atoms): 57 to 451 s each on one H100.", "HSE06 single point of the host alone in the dipole's cell, with a search for lower electronic states, in our DFT code (616 atoms): 51 s on one H200.", "r²SCAN relaxation of carriers that the clean core traps, in the dipole's cell, with a search for lower electronic states, in our DFT code, 2 runs (616 atoms): 401 to 707 s each on 32 vCPUs (AMD EPYC).", "dielectric-dependent r²SCAN hybrid single point of the defect in the dipole's cell, with a search for lower electronic states, in our DFT code (616 atoms): 518 s on one H100.", "dielectric-dependent r²SCAN hybrid single point of the host alone in the dipole's cell, with a search for lower electronic states, in our DFT code (616 atoms): 67 s on one H200.", "r²SCAN relaxation of the host alone in the perfect supercell, with a search for lower electronic states, in our DFT code (576 atoms): 321 s on 32 vCPUs (AMD EPYC).", "r²SCAN relaxation of the defect in the perfect supercell, with a search for lower electronic states, in our DFT code, 16 runs (576 atoms): 36 to 140 s each on one H100.", "HSE06 single point of the defect in the perfect supercell, with a search for lower electronic states, in our DFT code, 3 runs (576 atoms): 51 to 57 s each on one H100.", "HSE06 single point of the host alone in the perfect supercell, with a search for lower electronic states, in our DFT code (576 atoms): 47 s on one H100.", "dielectric-dependent r²SCAN hybrid single point of the defect in the perfect supercell, with a search for lower electronic states, in our DFT code (576 atoms): 66 s on one H100.", "dielectric-dependent r²SCAN hybrid single point of the host alone in the perfect supercell, with a search for lower electronic states, in our DFT code (576 atoms): 56 s on one H200."]}